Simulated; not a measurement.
{"formula": "CrCoP2", "space_group": "Pmc2_1", "property": "magnetic moments under pressure", "method": {"name": "r²SCAN, from cells of slightly less and more volume with the shape and atoms relaxed, at 0 K", "program": "dft", "known_error": "In our tests of r²SCAN on three strongly magnetic metals, the net moment's fall with pressure was within 12% of the measured one in two of them, but three times too small in YFe₂, and in 29 crystals whose d ln m/d ln V was 1 or more, another meta-GGA found no magnetic order in half, and typically differed by a factor of two in the rest."}, "notes": ["The remaining notes are on the crystal's structure and ground state.", "r²SCAN puts the magnetic metals Cr, Fe and Co too low in energy beside many of their compounds, so one that has been made can seem unstable, most of all where that element is among its competing phases.", "r²SCAN can give a metal moments that are too large, or that the real one lacks, and can choose the wrong order."], "values": {"log_moment_slope_with_log_volume": 2.51, "hydrostatic_bulk_modulus_GPa": 159}, "structure": {"cell": {"a": 3.195, "b": 5.767, "c": 5.205}, "sites": [["Cr", "2a", 0, 0.0501, 0], ["Co", "2b", 0.5, 0.4504, 0.0031], ["P", "2a", 0, 0.3317, 0.3135], ["P", "2b", 0.5, 0.1884, 0.69]], "relaxed_in": "r²SCAN", "starting_structure": "a calculated one, made by putting other elements into a structure from the Materials Project or the Crystallography Open Database and relaxing it with the learned potential PET-OMat"}, "ground_state": {"method": "r²SCAN", "program": "dft", "energy_above_hull_meV_per_atom": 33, "magnetic_order": "antiferromagnetic"}, "notes_on_the_results": {"notes": ["With 2% less and more volume (steps of 0.02 in ln V), and the shape and atoms relaxed, in the same magnetic order, the pressure changes by +3.37 and −3.01 GPa, which is a bulk modulus of 159 GPa. Each 1% of volume changes a by 0.49%, b by 0.23% and c by 0.28%.", "The integral of the spin density's size, which is 0.53 μB per atom, changes by −4.87% when squeezed and by +5.18% when stretched, so d ln m/d ln V is 2.51."]}, "run_times": {"this_property": ["r²SCAN relaxation in a fixed cell, 6 runs (16 atoms, 504 k-points, spin-polarised): from 44 s (2 steps) to 80 s (4 steps) on 16 vCPUs (AMD EPYC), summing to 6.5 min."]}}